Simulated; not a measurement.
{"formula": "AgInGeS4", "space_group": "I-4", "property": "Bader charges", "method": {"name": "r²SCAN, with Bader's analysis of the density", "program": "our DFT code", "known_error": "In our tests on over 100 crystals, our DFT code's and VASP's mean charges of an element differed by 0.01 e in the median, and by about 0.3 e at most, in perchlorates, where our DFT code's match a calculation with all the electrons."}, "notes": ["A Bader charge is not an oxidation state: in a salt it's usually smaller, and in an alloy it also counts how the atoms share the space.", "Our own script averages the atoms' charges, and gives any maximum of the density on a bond between two like atoms of a non-metal or metalloid to those atoms.", "The remaining notes are on the crystal's structure and ground state.", "r²SCAN puts Cu's and Ag's filled d levels too high, so such a compound's gap is typically 0.6 to 1.1 eV too narrow, and can close."], "structure": {"cell": {"a": 5.607, "c": 10.465}, "sites": [["Ag", "2a", 0, 0, 0], ["In", "2c", 0, 0.5, 0.25], ["Ge", "2b", 0, 0, 0.5], ["S", "8g", 0.2065, 0.2424, 0.6277]], "relaxed_in": "r²SCAN", "starting_structure": "a calculated one, made by putting other elements into a structure from the Materials Project or the Crystallography Open Database and relaxing it with the learned potential PET-OMat"}, "values": {"mean_charges_e": {"Ag": 0.42, "In": 1.34, "Ge": 1.42, "S": -0.79}, "mean_basin_volumes_Å3": {"Ag": 22.1, "In": 18.6, "Ge": 13.1, "S": 27.7}}, "ground_state": {"method": "r²SCAN", "program": "our DFT code", "energy_above_hull_meV_per_atom": 0, "magnetic_order": "none"}, "run_times": {"this_property": ["Our DFT code, r²SCAN single point with Bader charges (7 atoms, 245 k-points): 17 s on 4 vCPUs (AMD EPYC)."]}}